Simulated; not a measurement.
{"formula": "NiRh2Te4", "space_group": "C2/m", "property": "band gap", "method": {"name": "HSE06, without phonons or spin–orbit coupling", "program": "dft", "known_error": "In our tests HSE06 left no gap in two magnets that are measured to have one of about 1 eV or more."}, "notes": ["The calculation keeps the crystal's symmetry, so it could miss a gap that needs orbitals or charges to order, or atoms to pair.", "The remaining notes are on the crystal's structure and ground state.", "r²SCAN can give a metal moments that are too large, or that the real one lacks, and can choose the wrong order."], "values": {"band_gap_eV": 0.0, "sizes_of_the_largest_moments_within_atomic_spheres_μB": {"Ni": 0.95}}, "structure": {"cell": {"a": 12.881, "b": 3.994, "c": 6.917, "beta": 121.46}, "sites": [["Ni", "2a", 0, 0, 0], ["Rh", "4i", 0.2571, 0, 0.2691], ["Te", "4i", 0.1229, 0, 0.4561], ["Te", "4i", 0.371, 0, 0.0323]], "relaxed_in": "r²SCAN", "starting_structure": "a calculated one from the Alexandria database"}, "ground_state": {"method": "r²SCAN", "program": "dft", "energy_above_hull_meV_per_atom": 55, "band_gap_eV": 0.0, "band_gap_with_spin_orbit_eV": 0.0, "magnetic_order": "antiferromagnetic"}, "notes_on_the_results": {"notes": ["The remaining notes are on the crystal's structure and ground state.", "The crystal lies 55 meV per atom above another structure of this formula, one built by analogy with a form of NiRh₂S₄, in space group Fd-3m."]}, "run_times": {"this_property": ["HSE06 single point with band energies (14 atoms, 54 k-points, bands at 12 k-points, spin-polarised): 84 s on 16 vCPUs (AMD EPYC).", "HSE06 single point with band energies (14 atoms, 54 k-points, bands at 12 k-points, spin-polarised): 64 s on 32 vCPUs (AMD EPYC).", "PBEsol+U single point, 2 runs (14 atoms, 15 k-points, spin-polarised): 11 s each on 4 vCPUs (AMD EPYC).", "PBEsol+U search for the lowest filling of the orbitals (14 atoms, 15 k-points, spin-polarised, light settings): 38 s on 4 vCPUs (AMD EPYC).", "Together these used 61 vCPU-minutes."]}}